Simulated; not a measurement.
{"formula": "La2RhPd3Sn4", "space_group": "P-4m2", "property": "electric field gradients and quadrupole couplings", "method": {"name": "r²SCAN", "program": "our DFT code", "known_error": "In our tests on 74 crystals, 83 quadrupole couplings of various elements lay typically 10% from the measured ones, and within 25% four times in five, though small ones can be far off."}, "notes": ["The gradients are for atoms at rest. Vzz is the tensor's principal value of largest size. A coupling is the size of eQVzz/h, for the isotope's tabulated quadrupole moment Q (Stone, IAEA, INDC(NDS)-0833, 2021). A site's number counts its element's sites in the structure's order.", "Spin–orbit coupling is left out, which can move the gradients at and beside Sn. In our tests it moved some heavy elements' by next to nothing, and Bi's in Bi₂Se₃ by over half."], "caution": "Some of these results are doubtful; see the notes after them.", "values": {"sites": {"La": {"Vzz_1e21_V_per_m2": 2.59, "asymmetry": 0.61, "Vzz_axis": "along c", "isotope": "139La", "quadrupole_coupling_size_MHz": 12.9, "highest_NQR_line_MHz": 2.65}, "Rh": {"Vzz_1e21_V_per_m2": -1.93, "asymmetry": 0.0}, "Pd1": {"Vzz_1e21_V_per_m2": 2.86, "asymmetry": 0.0, "isotope": "105Pd", "quadrupole_coupling_size_MHz": 45.6, "highest_NQR_line_MHz": 13.7}, "Pd2": {"Vzz_1e21_V_per_m2": null}, "Sn1": {"Vzz_1e21_V_per_m2": -14.3, "asymmetry": 0.0}, "Sn2": {"Vzz_1e21_V_per_m2": -14.5, "asymmetry": 0.0}, "Sn3": {"Vzz_1e21_V_per_m2": 3.19, "asymmetry": 0.7}}}, "structure": {"cell": {"a": 4.583, "c": 10.73}, "sites": [["La", "2g", 0, 0.5, 0.2448], ["Rh", "1a", 0, 0, 0], ["Pd", "1b", 0.5, 0.5, 0], ["Pd", "2g", 0, 0.5, 0.6319], ["Sn", "1c", 0.5, 0.5, 0.5], ["Sn", "1d", 0, 0, 0.5], ["Sn", "2g", 0, 0.5, 0.8764]], "relaxed_in": "r²SCAN", "starting_structure": "a calculated one from the Alexandria database"}, "ground_state": {"method": "r²SCAN", "program": "our DFT code", "energy_above_hull_meV_per_atom": 17, "magnetic_order": "none"}, "notes_on_the_results": {"notes": ["In 10²¹ V/m², Vzz comes out as −0.51 (asymmetry 0.64) at Pd2. That isn't given as a value, since it changes much with the k-points.", "The gradient at Pd1 is what is left of large parts that cancel. In our repeats of gradients over 0.3 × 10²¹ V/m² that passed our other checks, our DFT code's and VASP's sizes differed by over a quarter at 3 of 36 sites of Pd and 12 of 55 of Pt.", "At Rh, Pd1, Sn1, Sn2 and Sn3, a coarser mesh of k-points may change the gradient by up to a quarter, or by 0.04 × 10²¹ V/m² where it is small."]}, "run_times": {"this_property": ["Our DFT code, r²SCAN single point with electric field gradients (10 atoms, 1,690 k-points): 31 s on 16 vCPUs (AMD EPYC).", "Our DFT code, r²SCAN single point with electric field gradients (10 atoms, 784 k-points): 65 s on 4 vCPUs (AMD EPYC).", "Together these used 13 vCPU-minutes."]}}